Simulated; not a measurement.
{"material": "amorphous Si₀.₆Al₀.₄O₀.₇₂N₀.₇₂ on GaN", "family": "amorphous insulators on GaN and silicon carbide", "design": {"channel": "GaN", "host": "Si", "guest": "Al", "share": 0.4, "nitrogen": 0.5}, "what": "one cell of amorphous Si₀.₆Al₀.₄O₀.₇₂N₀.₇₂", "formula": "Al20N36O36Si30", "method": "Quenched from the melt with the learned potential PET-MAD, which also gave the vibrations, and relaxed with its cell in r²SCAN (our DFT code). The gap with vibrations is from one snapshot, so its difference from the gap at rest is noisy. A gap is at Γ. It passes over one filled level for every 20 anions, and up to as many empty ones that are spread over fewer than ten atoms. The optical permittivity is from r²SCAN in VASP.", "check_against_measurements": {"summary": "Barriers for holes were compared with 18 photoemission values from three groups, mostly of simple oxides on GaN. A change of insulator within one group's values was 0.63 eV off, against 1.03 eV for predicting no change, but among the metal oxides alone it was hardly better than predicting no change. Barriers for electrons failed the same check (1.6 eV off, no better than no change), and oxynitrides, the interface's own dipole and the other properties are unchecked.", "properties": {"barrier for holes": {"bar": "missed, with an error in a change of 0.63 eV, where 0.5 was allowed and predicting no change gives 1.03", "least_change_taken_as_resolved": "0.65 eV"}}, "failed": {"barrier for electrons": "an error in a change of 1.63 eV, against a bar of 0.50 and 1.60 for predicting no change"}}, "known_limit": "Against 12 measured cases on GaN and SiC, ten of this method's conduction edges were within about 0.8 eV, as often high as low. MgO's was about 3 eV too low, and that of an oxide of Al and Ti 1.5 eV too high. So a change in the barrier for electrons between insulators was no better than predicting none.", "caveats": ["By our own rule, a cell is partly crystallised if its cations' strongest Bragg peak is over half a perfect crystal's. Glassy ones have 0.15 to 0.4 of it, and some lie between.", "The hybrid's gaps of these glasses can miss those of real films by about 2 eV either way. Silica's is 9.9 eV against a measured 8.9 (Afanas'ev and Stesmans, 2000), and MgO's barriers on GaN are 2.3 eV for holes and 0.1 for electrons, against a measured 1.2 and 2.8 (Supardan and colleagues, 2019)."], "quench_ps": 13.8, "partly_crystallised": false, "density_g_cm3": 2.547, "optical_permittivity_zz": 2.976, "gap_ev": {"r2scan": 3.42, "hse06": 4.336, "dielectric_dependent_pbe0": 5.843, "dielectric_dependent_pbe0_with_vibrations": 5.657}, "cations": {"Al": {"anions_around": 3.9, "median_bond_angstrom": 1.843}, "Si": {"anions_around": 4.0, "median_bond_angstrom": 1.694}}, "largest_force_left_ev_angstrom": 0.021, "structure_from_learned_potential": {"lattice_angstrom": [[11.74, 0.0, 0.0], [0.0, 11.74, 0.0], [0.0, 0.0, 11.74]], "sites_fractional": [["Al", 0.2012, 0.7821, 0.7123], ["O", 0.5985, 0.098, 0.5701], ["O", 0.614, 0.6664, 0.167], ["O", 0.2285, 0.6462, 0.658], ["Si", 0.7019, 0.1481, 0.0965], ["Al", 0.7214, 0.6403, 0.6927], ["N", 0.4133, 0.97, 0.957], ["Si", 0.0003, 0.7209, 0.569], ["Si", 0.2837, 0.9455, 0.9028], ["Si", 0.3031, 0.5361, 0.654], ["Si", 0.6691, 0.7883, 0.1344], ["N", 0.7073, 0.8952, 0.4897], ["N", 0.2161, 0.2412, 0.4128], ["O", 0.1435, 0.0611, 0.5474], ["O", 0.6391, 0.9439, 0.8646], ["Al", 0.7609, 0.8562, 0.875], ["Si", 0.8816, 0.2594, 0.9527], ["N", 0.8004, 0.5012, 0.7339], ["Al", 0.59, 0.5519, 0.2667], ["Si", 0.5137, 0.6444, 0.5086], ["N", 0.8962, 0.9523, 0.8838], ["Si", 0.0421, 0.9476, 0.262], ["N", 0.2623, 0.8097, 0.8592], ["N", 0.5757, 0.9114, 0.0983], ["N", 0.3019, 0.5826, 0.9591], ["O", 0.9278, 0.8395, 0.5372], ["O", 0.6609, 0.5445, 0.9728], ["Si", 0.1037, 0.35, 0.0248], ["N", 0.8988, 0.603, 0.977], ["N", 0.4094, 0.2746, 0.2072], ["Si", 0.5606, 0.9998, 0.9627], ["O", 0.643, 0.8472, 0.2839], ["N", 0.0004, 0.9592, 0.1182], ["Si", 0.9024, 0.487, 0.6328], ["N", 0.6042, 0.1363, 0.9872], ["N", 0.0847, 0.4754, 0.9434], ["N", 0.6164, 0.3875, 0.2543], ["O", 0.424, 0.5668, 0.5962], ["N", 0.4808, 0.7973, 0.4893], ["Al", 0.7079, 0.006, 0.5923], ["Si", 0.608, 0.661, 0.9194], ["N", 0.0287, 0.2395, 0.9652], ["N", 0.8291, 0.2024, 0.8306], ["Si", 0.1464, 0.3908, 0.7007], ["Al", 0.1119, 0.1645, 0.8547], ["Si", 0.8641, 0.9394, 0.1679], ["Si", 0.1871, 0.7615, 0.3768], ["Al", 0.9874, 0.6953, 0.312], ["Al", 0.6116, 0.9986, 0.2324], ["Si", 0.7558, 0.4188, 0.2636], ["N", 0.0468, 0.7793, 0.6936], ["N", 0.3235, 0.7601, 0.0844], ["O", 0.1159, 0.0517, 0.3176], ["O", 0.3941, 0.0222, 0.5169], ["Al", 0.9096, 0.8667, 0.6945], ["O", 0.0136, 0.0968, 0.758], ["N", 0.9011, 0.9551, 0.3069], ["Si", 0.9432, 0.3286, 0.4421], ["Al", 0.3786, 0.3752, 0.0968], ["O", 0.6064, 0.6547, 0.7859], ["N", 0.3625, 0.5245, 0.1777], ["O", 0.7335, 0.5396, 0.3373], ["O", 0.7961, 0.7741, 0.7493], ["Al", 0.7781, 0.6237, 0.4553], ["Al", 0.7544, 0.356, 0.7949], ["N", 0.6305, 0.1537, 0.2212], ["Al", 0.8402, 0.869, 0.4188], ["Si", 0.2825, 0.6213, 0.1053], ["N", 0.0588, 0.4195, 0.3963], ["O", 0.4825, 0.7262, 0.9464], ["O", 0.1432, 0.2505, 0.7196], ["O", 0.263, 0.8593, 0.4304], ["Si", 0.8737, 0.0716, 0.7923], ["N", 0.2621, 0.4495, 0.7693], ["Si", 0.3625, 0.8862, 0.5253], ["O", 0.2626, 0.6516, 0.3423], ["Si", 0.2331, 0.4676, 0.9122], ["Al", 0.054, 0.1493, 0.6249], ["N", 0.1682, 0.027, 0.912], ["Si", 0.3577, 0.5523, 0.3194], ["Si", 0.1895, 0.3798, 0.4382], ["O", 0.7946, 0.4668, 0.1395], ["O", 0.615, 0.3182, 0.7977], ["Si", 0.5899, 0.8664, 0.4175], ["N", 0.4849, 0.586, 0.3761], ["Al", 0.4418, 0.8479, 0.0604], ["Al", 0.5577, 0.2729, 0.9212], ["O", 0.8139, 0.2232, 0.0701], ["Al", 0.0279, 0.9697, 0.9697], ["N", 0.8394, 0.3958, 0.9281], ["Al", 0.3514, 0.2635, 0.3454], ["O", 0.538, 0.9951, 0.3701], ["N", 0.4875, 0.22, 0.4044], ["N", 0.999, 0.2042, 0.4867], ["O", 0.2133, 0.4275, 0.5739], ["Si", 0.3374, 0.7173, 0.9391], ["O", 0.1479, 0.6252, 0.1246], ["O", 0.7602, 0.0211, 0.1261], ["Si", 0.7922, 0.5105, 0.0094], ["O", 0.8675, 0.3838, 0.5438], ["O", 0.0841, 0.6928, 0.4552], ["O", 0.6921, 0.7595, 0.9788], ["N", 0.6534, 0.6382, 0.5468], ["Si", 0.9951, 0.4331, 0.266], ["N", 0.8774, 0.3557, 0.3121], ["O", 0.4815, 0.368, 0.9933], ["N", 0.9025, 0.6119, 0.5587], ["Al", 0.9465, 0.5001, 0.8553], ["O", 0.8516, 0.7258, 0.3651], ["O", 0.0558, 0.3818, 0.153], ["Al", 0.0254, 0.5784, 0.0615], ["O", 0.9764, 0.5683, 0.2309], ["O", 0.8064, 0.8151, 0.1425], ["N", 0.0911, 0.8119, 0.2825], ["Si", 0.503, 0.0967, 0.4716], ["O", 0.3064, 0.8638, 0.6458], ["Si", 0.5425, 0.2613, 0.2669], ["Si", 0.1208, 0.1326, 0.4308], ["N", 0.019, 0.4519, 0.7128], ["O", 0.3044, 0.4331, 0.3794], ["N", 0.2471, 0.3516, 0.0047], ["N", 0.8325, 0.0072, 0.6733]]}, "structure_after_r2scan": {"lattice_angstrom": [[11.759, 0.019, -0.032], [0.019, 11.503, 0.04], [-0.032, 0.04, 11.87]], "sites_fractional": [["Al", 0.2005, 0.782, 0.712], ["O", 0.5968, 0.0992, 0.5735], ["O", 0.6108, 0.6643, 0.1638], ["O", 0.2316, 0.646, 0.6555], ["Si", 0.7017, 0.1464, 0.0959], ["Al", 0.7184, 0.6398, 0.6932], ["N", 0.4139, 0.9713, 0.9547], ["Si", 0.001, 0.7226, 0.5683], ["Si", 0.2838, 0.9456, 0.9027], ["Si", 0.3052, 0.5331, 0.6547], ["Si", 0.6681, 0.7866, 0.1307], ["N", 0.7083, 0.8972, 0.4888], ["N", 0.221, 0.2367, 0.4147], ["O", 0.1436, 0.0532, 0.5464], ["O", 0.6382, 0.9474, 0.8662], ["Al", 0.7604, 0.8579, 0.8733], ["Si", 0.8793, 0.2592, 0.9547], ["N", 0.8014, 0.5008, 0.7318], ["Al", 0.5893, 0.5513, 0.2673], ["Si", 0.5141, 0.6413, 0.5093], ["N", 0.8969, 0.9489, 0.88], ["Si", 0.0404, 0.949, 0.2587], ["N", 0.2641, 0.8084, 0.8563], ["N", 0.5754, 0.9119, 0.0985], ["N", 0.3012, 0.5797, 0.9613], ["O", 0.9294, 0.8447, 0.5368], ["O", 0.6636, 0.5433, 0.9724], ["Si", 0.1019, 0.3463, 0.0252], ["N", 0.901, 0.6089, 0.9748], ["N", 0.4115, 0.2712, 0.2079], ["Si", 0.5596, 0.0037, 0.9623], ["O", 0.6343, 0.8451, 0.2873], ["N", 0.0001, 0.9553, 0.116], ["Si", 0.9031, 0.4863, 0.6324], ["N", 0.6005, 0.1419, 0.9901], ["N", 0.0842, 0.474, 0.9424], ["N", 0.6198, 0.3863, 0.2499], ["O", 0.4254, 0.561, 0.5956], ["N", 0.4805, 0.797, 0.4938], ["Al", 0.7075, 0.0066, 0.5928], ["Si", 0.6079, 0.6605, 0.9188], ["N", 0.0257, 0.235, 0.9662], ["N", 0.8259, 0.2026, 0.8335], ["Si", 0.1465, 0.3901, 0.7013], ["Al", 0.1099, 0.1647, 0.8537], ["Si", 0.863, 0.9393, 0.1643], ["Si", 0.1873, 0.764, 0.3788], ["Al", 0.9872, 0.6969, 0.3143], ["Al", 0.5987, 0.9942, 0.2372], ["Si", 0.7583, 0.4205, 0.2611], ["N", 0.0459, 0.7774, 0.6939], ["N", 0.3225, 0.7617, 0.0806], ["O", 0.1154, 0.0531, 0.3153], ["O", 0.3931, 0.0271, 0.5211], ["Al", 0.9092, 0.8662, 0.6953], ["O", 0.0109, 0.0982, 0.7572], ["N", 0.8993, 0.959, 0.302], ["Si", 0.9454, 0.3278, 0.4414], ["Al", 0.3765, 0.3732, 0.0981], ["O", 0.6053, 0.655, 0.7867], ["N", 0.3588, 0.523, 0.1805], ["O", 0.7334, 0.5409, 0.3373], ["O", 0.7934, 0.7742, 0.7482], ["Al", 0.7785, 0.6243, 0.4557], ["Al", 0.7544, 0.357, 0.7976], ["N", 0.6338, 0.1473, 0.2218], ["Al", 0.8417, 0.8745, 0.4183], ["Si", 0.2812, 0.6211, 0.105], ["N", 0.0618, 0.4176, 0.3947], ["O", 0.4831, 0.7246, 0.9474], ["O", 0.1456, 0.2474, 0.7195], ["O", 0.2656, 0.8628, 0.4295], ["Si", 0.8727, 0.0718, 0.7918], ["N", 0.2622, 0.4477, 0.7704], ["Si", 0.3617, 0.8882, 0.5274], ["O", 0.2624, 0.6519, 0.3445], ["Si", 0.233, 0.4636, 0.9131], ["Al", 0.0556, 0.1436, 0.6238], ["N", 0.1662, 0.0254, 0.9113], ["Si", 0.3577, 0.5525, 0.32], ["Si", 0.1915, 0.3771, 0.4402], ["O", 0.7993, 0.4721, 0.1397], ["O", 0.6137, 0.326, 0.8024], ["Si", 0.5893, 0.8653, 0.421], ["N", 0.4854, 0.5853, 0.3763], ["Al", 0.4419, 0.8484, 0.0594], ["Al", 0.5564, 0.2815, 0.9246], ["O", 0.8081, 0.2313, 0.0709], ["Al", 0.0267, 0.9657, 0.9687], ["N", 0.8415, 0.3991, 0.928], ["Al", 0.3545, 0.2656, 0.3458], ["O", 0.5335, 0.9958, 0.3751], ["N", 0.492, 0.2238, 0.4038], ["N", 0.0028, 0.2017, 0.4867], ["O", 0.2132, 0.4256, 0.575], ["Si", 0.3384, 0.7156, 0.9384], ["O", 0.1469, 0.6264, 0.1226], ["O", 0.7671, 0.0199, 0.1052], ["Si", 0.7961, 0.5145, 0.0097], ["O", 0.8711, 0.3818, 0.543], ["O", 0.0864, 0.695, 0.458], ["O", 0.6919, 0.7609, 0.9786], ["N", 0.654, 0.6357, 0.547], ["Si", 0.9972, 0.4318, 0.2652], ["N", 0.8791, 0.3552, 0.3121], ["O", 0.4764, 0.3761, 0.9938], ["N", 0.9043, 0.6117, 0.5561], ["Al", 0.947, 0.5026, 0.8533], ["O", 0.8527, 0.7283, 0.3672], ["O", 0.0554, 0.3792, 0.1526], ["Al", 0.0266, 0.5801, 0.0579], ["O", 0.9788, 0.5697, 0.2326], ["O", 0.8033, 0.8116, 0.1477], ["N", 0.0915, 0.8127, 0.2843], ["Si", 0.5025, 0.1, 0.4748], ["O", 0.3037, 0.8663, 0.6454], ["Si", 0.5454, 0.2589, 0.2663], ["Si", 0.1234, 0.1286, 0.4312], ["N", 0.0194, 0.4524, 0.7138], ["O", 0.3069, 0.4307, 0.382], ["N", 0.2452, 0.3461, 0.0064], ["N", 0.8314, 0.0094, 0.673]]}, "run_times": ["r²SCAN and HSE06 on the channel's crystal in our DFT code (4 atoms): 11 s on 16 vCPUs (Intel Xeon).", "melt, quench and vibrations of the glass with PET-MAD, 6 runs (122 atoms): 2,355 to 3,455 s each on 4 vCPUs (AMD EPYC).", "r²SCAN relaxation of the glass in our DFT code, 6 runs (122 atoms): 114 to 512 s each on 16 vCPUs (AMD EPYC, Intel Xeon).", "levels of the glass in our DFT code, once with HSE06 and twice with dielectric-dependent PBE0, 6 runs (122 atoms): 150 to 488 s each on 16 vCPUs (AMD EPYC, Intel Xeon).", "melt and quench of the insulator on the channel with PET-MAD, 10 runs (312 atoms): 882 to 1,394 s each on 16 vCPUs (AMD EPYC, Intel Xeon).", "r²SCAN relaxation of the stack in our DFT code, 10 runs (402 atoms): 335 to 996 s each on 16 vCPUs (AMD EPYC, Intel Xeon)."]}